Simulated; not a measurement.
{"formula": "Hf2Cu", "space_group": "I4/mmm", "property": "electron–phonon coupling and superconductivity", "method": {"name": "Harmonic phonons and their coupling to the electrons by linear response in PBEsol, with spin–orbit coupling, and then the isotropic Eliashberg equations, with an assumed μ* of 0.13, the conventional value (arXiv:cond-mat/9604124), which we take at the phonons' root mean square energy", "program": "dft", "known_error": "In our tests on 11 heavy superconductors it gave 0.4 to 3.4 times the measured transition temperatures, and typically 0.8 times."}, "notes": ["The mesh of phonons stands for a supercell 11 Å wide. The electrons' smearing of 0.4 eV, with which the phonons were calculated, can hide a weak charge-density wave. For the sums over the Fermi surface, the phonons and their coupling were interpolated onto a much denser mesh.", "A transition temperature of zero means that none was found down to 0.1 K.", "It's in PBEsol since the DFT code's linear response in r²SCAN doesn't take spin–orbit coupling."], "caution": "Some of these results are doubtful; see the notes after them.", "values": {"electron_phonon_coupling_lambda": 0.29, "lambda_by_the_element_that_moves": {"Hf": 0.19, "Cu": 0.1}, "three_lowest_branches_share_of_lambda_percent": 55, "most_strongly_coupled_share_of_the_zone_that_gives_half_of_lambda_percent": 41, "superconducting_temperature_K": 0.0, "superconducting_temperature_at_other_mu_star_K": {"0.10": 0, "0.16": 0}, "superconducting_temperature_anisotropic_K": 0.0, "sommerfeld_coefficient_with_phonon_enhancement_mJ_per_K2_per_mol_of_formula_units": 4.2, "states_of_both_spins_at_fermi_level_per_eV_per_atom": 0.46, "plasma_energy_eV": 3.4, "root_mean_square_fermi_speed_1e6_m_per_s": 0.42, "coupling_weighted_logarithmic_mean_phonon_energy_meV": 11, "coupling_weighted_root_mean_square_phonon_energy_meV": 13, "lambda_times_mean_square_phonon_energy_meV2": 52, "phonon_energy_below_which_half_of_lambda_lies_meV": 12, "highest_phonon_energy_meV": 21}, "structure": {"cell": {"a": 3.159, "c": 11.143}, "sites": [["Hf", "4e", 0, 0, 0.344], ["Cu", "2a", 0, 0, 0]], "relaxed_in": "r²SCAN", "starting_structure": "a measured one from the Crystallography Open Database"}, "ground_state": {"method": "r²SCAN", "program": "dft", "energy_above_hull_meV_per_atom": 0, "magnetic_order": "none"}, "notes_on_the_results": {"notes": ["The values aren't for the structure given, but for the one to which it relaxes again in PBEsol without spin–orbit coupling, where its volume is 2.5% smaller.", "With an eighth of the points on the mesh for the Fermi surface, λ comes out within 1%. The full mesh's density of states is within 3% of the converged one. The phonons' own mesh wasn't refined. The phonons were calculated directly at none of the wavevectors that would double the primitive cell, so an instability there could be missed."]}, "run_times": {"this_property": ["PBEsol single point (3 atoms, 147 k-points): 5 s on 4 vCPUs (AMD EPYC).", "PBEsol relaxation, 2 runs (3 atoms, 5 steps): 11 s (800 k-points) and 32 s (3,888 k-points) on 4 vCPUs (AMD EPYC).", "PBEsol+SOC DFPT electron–phonon coupling with its ground state, Boltzmann resistivity and Eliashberg equations (3 atoms, 675 k-points, 25-point q-mesh, 12,800-point fine k- and q-mesh): 4.0 h on 60 vCPUs (Intel Xeon).", "Together these used 238 vCPU-hours."]}}